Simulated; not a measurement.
{"series": "Ions by the loss of L from BHL (L neutral), in the gas", "what_changes": "the ligand L", "about": "These values are gathered from the members' own records, and the series may have further members that aren't given here. A pair of members is compared in the methods that have both. The methods disagree on it if two put it in opposite orders, each by more than any stated margin, and it's otherwise too close to tell if one is within that margin. Signs are counted likewise. A percentage is null where the mean size is within the margin. Agreement between methods doesn't show that they're right.", "quantities": [{"quantity": "the threshold at 0 K of dissociative ionisation, in eV", "methods_and_checks": ["A threshold is the least energy that an electron has to bring for the parts at rest, with no barrier or resonance calculated, and a negative one means that the step gives out energy. Single points in PySCF, in a triple-zeta basis with diffuse functions (quadruple zeta for CCSD(T)), on ωB97X-D3(BJ) structures, with a shared spin–orbit shift and, unless the value is vertical, zero-point energy. A member may never have been made. Each ion has the lowest form that any start reached. Other isomers weren't searched for, and may lie lower. The check that follows covers only the members that are marked as within it. On 16 measured thresholds of dissociative ionisation (of halomethanes, three hydrides and three carbonyls), ωB97M-V is off by a mean of 0.25 eV (2.1%), which passes the limit of 3% that was set beforehand, as do its trends."], "members": [{"member": "e⁻ + BH(CO) → BH⁺ + CO + 2 e⁻ (L = CO, carbonyl)", "ωB97M-V": 11.66, "PBE0-D3(BJ)": 12.13, "r²SCAN-D4": 12.2, "B2GP-PLYP-D3(BJ)": 11.52, "CCSD(T)": 11.38}, {"member": "e⁻ + BH(PH3) → BH⁺ + PH3 + 2 e⁻ (L = PH3, phosphine)", "ωB97M-V": 10.47, "PBE0-D3(BJ)": 10.91, "r²SCAN-D4": 10.97, "B2GP-PLYP-D3(BJ)": 10.43, "CCSD(T)": 10.45}, {"member": "e⁻ + BH(AsH3) → BH⁺ + AsH3 + 2 e⁻ (L = AsH3, arsine)", "note": "The methods disagree on the spin of BH(AsH3): the singlet is lower in ωB97M-V, by up to 0.08 eV. The relaxed BH(AsH3) is taken as the triplet in every method. One start of BH(AsH3) rearranged or fell apart, and ended 3.5 eV lower in the search's def2-SVP. The values are for the intact form.", "ωB97M-V": 9.9, "PBE0-D3(BJ)": 10.36, "r²SCAN-D4": 10.4, "B2GP-PLYP-D3(BJ)": 9.91, "CCSD(T)": 9.96}, {"member": "e⁻ + BH(NH3) → BH⁺ + NH3 + 2 e⁻ (L = NH3, ammine)", "note": "The methods disagree on the spin of BH(NH3): the triplet is lower in PBE0-D3(BJ), by up to 0.04 eV. The relaxed BH(NH3) is taken as the singlet in every method. In the reference determinant of CCSD(T), BH(NH3) is a mixture of spins (⟨S²⟩ is 0.42, against 0.00 for a pure singlet), which makes CCSD(T) less sure.", "ωB97M-V": 10.41, "PBE0-D3(BJ)": 10.39, "r²SCAN-D4": 10.51, "B2GP-PLYP-D3(BJ)": 10.17, "CCSD(T)": 10.31}, {"member": "e⁻ + BH(NMe3) → BH⁺ + NMe3 + 2 e⁻ (L = NMe3, trimethylamine)", "note": "The methods disagree on the spin of BH(NMe3): the triplet is lower in r²SCAN-D4, by up to 0.16 eV. The relaxed BH(NMe3) is taken as the singlet in every method.", "ωB97M-V": 10.8, "PBE0-D3(BJ)": 10.73, "r²SCAN-D4": 10.63, "B2GP-PLYP-D3(BJ)": 10.59, "CCSD(T)": 10.84}, {"member": "e⁻ + BH(OH2) → BH⁺ + H2O + 2 e⁻ (L = OH2, aqua)", "note": "BH(OH2) keeps 1 imaginary mode, of up to 96i cm⁻¹, which pushing the atoms that way didn't remove.", "ωB97M-V": 10.08, "PBE0-D3(BJ)": 10.01, "r²SCAN-D4": 9.89, "B2GP-PLYP-D3(BJ)": 9.82, "CCSD(T)": 9.99}], "agreement": {"margin": 0.05, "all methods": {"on_each_member's_sign": {"agree": 6, "disagree": 0}, "on_each_pair's_order": {"agree": 12, "disagree": 2, "too_close_to_tell": 1}}, "PBE0-D3(BJ) against ωB97M-V": {"on_each_member's_sign": {"agree": 6, "disagree": 0}, "on_each_pair's_order": {"agree": 12, "disagree": 2, "too_close_to_tell": 1}, "mean_difference": 0.202, "mean_absolute_difference_as_percent_of_the_mean_size": 2.4, "mean_absolute_difference_in_changes_between_members_as_percent_of_their_mean_size": 43.1}, "r²SCAN-D4 against ωB97M-V": {"on_each_member's_sign": {"agree": 6, "disagree": 0}, "on_each_pair's_order": {"agree": 13, "disagree": 2}, "mean_difference": 0.213, "mean_absolute_difference_as_percent_of_the_mean_size": 3.2, "mean_absolute_difference_in_changes_between_members_as_percent_of_their_mean_size": 55.0}, "B2GP-PLYP-D3(BJ) against ωB97M-V": {"on_each_member's_sign": {"agree": 6, "disagree": 0}, "on_each_pair's_order": {"agree": 14, "disagree": 1}, "mean_difference": -0.147, "mean_absolute_difference_as_percent_of_the_mean_size": 1.4, "mean_absolute_difference_in_changes_between_members_as_percent_of_their_mean_size": 18.3}, "CCSD(T) against ωB97M-V": {"on_each_member's_sign": {"agree": 6, "disagree": 0}, "on_each_pair's_order": {"agree": 14, "disagree": 0, "too_close_to_tell": 1}, "mean_difference": -0.065, "mean_absolute_difference_as_percent_of_the_mean_size": 0.9, "mean_absolute_difference_in_changes_between_members_as_percent_of_their_mean_size": 19.9}}}, {"quantity": "the threshold at 0 K of dissociative attachment, with the electron on what remains, in eV", "methods_and_checks": ["A threshold is the least energy that an electron has to bring for the parts at rest, with no barrier or resonance calculated, and a negative one means that the step gives out energy. Single points in PySCF, in a triple-zeta basis with diffuse functions (quadruple zeta for CCSD(T)), on ωB97X-D3(BJ) structures, with a shared spin–orbit shift and, unless the value is vertical, zero-point energy. A member may never have been made. Each ion has the lowest form that any start reached. Other isomers weren't searched for, and may lie lower. Thresholds of attachment aren't checked against measurements."], "members": [{"member": "e⁻ + BH(CO) → BH⁻ + CO (L = CO, carbonyl)", "ωB97M-V": 1.79, "PBE0-D3(BJ)": 2.22, "r²SCAN-D4": 2.32, "B2GP-PLYP-D3(BJ)": 1.86, "CCSD(T)": 1.49}, {"member": "e⁻ + BH(PH3) → BH⁻ + PH3 (L = PH3, phosphine)", "ωB97M-V": 0.59, "PBE0-D3(BJ)": 1.0, "r²SCAN-D4": 1.08, "B2GP-PLYP-D3(BJ)": 0.77, "CCSD(T)": 0.57}, {"member": "e⁻ + BH(AsH3) → BH⁻ + AsH3 (L = AsH3, arsine)", "note": "The methods disagree on the spin of BH(AsH3): the singlet is lower in ωB97M-V, by up to 0.08 eV. The relaxed BH(AsH3) is taken as the triplet in every method. One start of BH(AsH3) rearranged or fell apart, and ended 3.5 eV lower in the search's def2-SVP. The values are for the intact form.", "ωB97M-V": 0.03, "PBE0-D3(BJ)": 0.45, "r²SCAN-D4": 0.52, "B2GP-PLYP-D3(BJ)": 0.25, "CCSD(T)": 0.08}, {"member": "e⁻ + BH(NH3) → BH⁻ + NH3 (L = NH3, ammine)", "note": "The methods disagree on the spin of BH(NH3): the triplet is lower in PBE0-D3(BJ), by up to 0.04 eV. The relaxed BH(NH3) is taken as the singlet in every method. In the reference determinant of CCSD(T), BH(NH3) is a mixture of spins (⟨S²⟩ is 0.42, against 0.00 for a pure singlet), which makes CCSD(T) less sure.", "ωB97M-V": 0.54, "PBE0-D3(BJ)": 0.47, "r²SCAN-D4": 0.62, "B2GP-PLYP-D3(BJ)": 0.51, "CCSD(T)": 0.42}, {"member": "e⁻ + BH(NMe3) → BH⁻ + NMe3 (L = NMe3, trimethylamine)", "note": "The methods disagree on the spin of BH(NMe3): the triplet is lower in r²SCAN-D4, by up to 0.16 eV. The relaxed BH(NMe3) is taken as the singlet in every method.", "ωB97M-V": 0.92, "PBE0-D3(BJ)": 0.82, "r²SCAN-D4": 0.74, "B2GP-PLYP-D3(BJ)": 0.93, "CCSD(T)": 0.95}, {"member": "e⁻ + BH(OH2) → BH⁻ + H2O (L = OH2, aqua)", "note": "BH(OH2) keeps 1 imaginary mode, of up to 96i cm⁻¹, which pushing the atoms that way didn't remove.", "ωB97M-V": 0.21, "PBE0-D3(BJ)": 0.09, "r²SCAN-D4": 0.01, "B2GP-PLYP-D3(BJ)": 0.16, "CCSD(T)": 0.11}], "agreement": {"margin": 0.05, "all methods": {"on_each_member's_sign": {"agree": 4, "disagree": 0, "too_close_to_tell": 2}, "on_each_pair's_order": {"agree": 11, "disagree": 2, "too_close_to_tell": 2}}, "PBE0-D3(BJ) against ωB97M-V": {"on_each_member's_sign": {"agree": 5, "disagree": 0, "too_close_to_tell": 1}, "on_each_pair's_order": {"agree": 11, "disagree": 2, "too_close_to_tell": 2}, "mean_difference": 0.162, "mean_absolute_difference_as_percent_of_the_mean_size": 38.0, "mean_absolute_difference_in_changes_between_members_as_percent_of_their_mean_size": 43.6}, "r²SCAN-D4 against ωB97M-V": {"on_each_member's_sign": {"agree": 4, "disagree": 0, "too_close_to_tell": 2}, "on_each_pair's_order": {"agree": 12, "disagree": 2, "too_close_to_tell": 1}, "mean_difference": 0.202, "mean_absolute_difference_as_percent_of_the_mean_size": 48.3, "mean_absolute_difference_in_changes_between_members_as_percent_of_their_mean_size": 55.3}, "B2GP-PLYP-D3(BJ) against ωB97M-V": {"on_each_member's_sign": {"agree": 5, "disagree": 0, "too_close_to_tell": 1}, "on_each_pair's_order": {"agree": 13, "disagree": 1, "too_close_to_tell": 1}, "mean_difference": 0.0667, "mean_absolute_difference_as_percent_of_the_mean_size": 13.7, "mean_absolute_difference_in_changes_between_members_as_percent_of_their_mean_size": 18.6}, "CCSD(T) against ωB97M-V": {"on_each_member's_sign": {"agree": 5, "disagree": 0, "too_close_to_tell": 1}, "on_each_pair's_order": {"agree": 13, "disagree": 0, "too_close_to_tell": 2}, "mean_difference": -0.0767, "mean_absolute_difference_as_percent_of_the_mean_size": 15.2, "mean_absolute_difference_in_changes_between_members_as_percent_of_their_mean_size": 20.8}}}]}